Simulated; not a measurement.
{"formula": "K3La(AsO4)2", "space_group": "P2_1", "property": "Bader charges", "method": {"name": "r²SCAN, with Bader's analysis of the density", "program": "our DFT code", "known_error": "In our tests on over 100 crystals, our DFT code's and VASP's mean charges of an element differed by 0.01 e in the median, and by about 0.3 e at most, in perchlorates, where our DFT code's match a calculation with all the electrons."}, "notes": ["A Bader charge is not an oxidation state: in a salt it's usually smaller, and in an alloy it also counts how the atoms share the space.", "Our own script averages the atoms' charges, and gives any maximum of the density on a bond between two like atoms of a non-metal or metalloid to those atoms.", "The remaining notes are on the crystal's structure and ground state.", "The gap in r²SCAN is typically 20 to 30% too narrow, by our tests."], "structure": {"cell": {"a": 7.618, "b": 5.882, "c": 9.946, "beta": 91.35}, "sites": [["K", "2a", 0.0088, 0, 0.1928], ["K", "2a", 0.1408, 0.5113, 0.407], ["K", "2a", 0.3062, 0.9878, 0.9171], ["La", "2a", 0.4908, 0.484, 0.7089], ["As", "2a", 0.2557, 0.4871, 0.0841], ["As", "2a", 0.301, 0.0143, 0.574], ["O", "2a", 0.0382, 0.4733, 0.0994], ["O", "2a", 0.2095, 0.9923, 0.4178], ["O", "2a", 0.2216, 0.2439, 0.6557], ["O", "2a", 0.2618, 0.7775, 0.6645], ["O", "2a", 0.318, 0.4828, 0.9217], ["O", "2a", 0.3335, 0.7299, 0.1562], ["O", "2a", 0.3504, 0.2623, 0.1649], ["O", "2a", 0.4831, 0.5706, 0.4489]], "relaxed_in": "r²SCAN", "starting_structure": "a calculated one from the Materials Project"}, "values": {"mean_charges_e": {"K": 0.87, "La": 2.27, "As": 2.77, "O": -1.3}, "mean_basin_volumes_Å3": {"K": 19.1, "La": 18.1, "As": 7.7, "O": 16.5}}, "ground_state": {"method": "r²SCAN", "program": "our DFT code", "energy_above_hull_meV_per_atom": 0, "magnetic_order": "none"}, "run_times": {"this_property": ["Our DFT code, r²SCAN single point with Bader charges (28 atoms, 90 k-points): 37 s on 16 vCPUs (AMD EPYC)."]}}